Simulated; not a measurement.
{"property": "core-level binding energies and their shifts (XPS)", "surface": "α-cristobalite SiO₂(101) with 4.9 single silanols per nm²", "species": "What this step leaves on the surface.", "step": "Co-reactant's ligand exchange, on α-cristobalite SiO₂(101) with 4.9 single silanols per nm²: first HfBr₄ binds at O–H and loses Br as HBr; and in this step H₂S replaces the grafted group's Br with SH, releasing HBr", "equation": "O–HfBr₃* + H₂S → O–HfBr₂(SH)* + HBr", "notation": "A star marks what is bound to the surface. The atoms before a grafted atom count the surface's hydrogens that its ligands have taken, and it may be bonded to more.", "molecules": ["HfBr₄, hafnium tetrabromide", "H₂S, hydrogen sulfide", "HBr, hydrogen bromide"], "structure_from": "r²SCAN+rVV10 in our DFT code relaxed it, after a search with a learned potential. In that functional the step's energy is +0.60 eV, where a negative one is downhill. That doesn't show that the step occurs, and the product may have lower forms.", "series": ["Core levels after a step on α-cristobalite SiO₂(101) with 4.9 single silanols per nm²: first MBr₄ binds at O–H and loses Br as HBr; and in this step H₂S replaces the grafted group's Br with SH, releasing HBr, changing the central atom M", "Core levels after a step on α-cristobalite SiO₂(101) with 4.9 single silanols per nm²: first HfL₄ binds at O–H and loses L as HL; and in this step H₂S replaces the grafted group's L with SH, releasing HL, changing the ligand L", "Core levels after a step on α-cristobalite SiO₂(101) with 4.9 single silanols per nm²: first HfBr₄ binds at O–H and loses Br as HBr; and in this step HY replaces the grafted group's Br with Y, releasing HBr, changing the molecule HY"], "slab": "The slab was cut from the bulk crystal, with two sheets of tetrahedra. Its lowest layers are held at the bulk's places, and their cut bonds are capped with H. Its top was annealed with the learned potential PET-MAD-S 1.6, and r²SCAN+rVV10 then chose among several forms. Here its cell has 64 O, 32 Si, 16 H, Hf, 2 Br and S in all, on 1.63 nm², which makes 0.61 of the added species per nm².", "definition": "A binding energy is the energy that takes one electron out of that atom's core shell, with the other electrons relaxed and the nuclei held, as in the main line of an X-ray photoelectron spectrum (XPS). It counts from the clean face's vacuum level, with the substrate's own lines held where they are on the clean face, as spectra are aligned in practice. A measured spectrum counts from the sample's Fermi level, and so lies several eV lower, so it's the distances between the lines here, the substrate's included, that compare with one. A shift is this line less the other, so that a positive one is a higher binding energy. Its initial-state part is the change in the depth of the shell's Kohn–Sham level without a hole, and its final-state part is the rest, which is negative where the hole is better screened. Satellites, multiplets and vibrations are left out.", "method": "Plane-wave PAW DFT in VASP 6.6.1, in r²SCAN, HSE06 and PBEsol, all on that one structure, with a cutoff of 450 eV, real-space projectors, Gaussian smearing of 0.05 eV, the Γ point, and the Coulomb kernel cut off across the vacuum. The PAW files are O, Si_GW, H, Hf_sv_GW, Br_GW and S_GW. Each energy is the difference of two self-consistent total energies, with and without the hole (ΔSCF). The hole is spherical and has no spin, and the rest of the core is frozen. The runs have no spin. The electron leaves the slab. Our own classical correction turns the thin slab, with a hole in every cell, into a thick solid with one hole. It treats the hole as a charge in a layered dielectric (after Komsa and Pasquarello, Phys. Rev. Lett. 110, 095505, 2013), whose permittivity is the slab's own answer to a field in r²SCAN. With a hole the bands' fillings are held, with few or no empty bands, so VASP's warnings of too few bands and of their order are expected. The energy is minimised until a step gains under 3 meV, or for at most 16 steps (twice, if those still gain over 30), in PBEsol from the ground state's orbitals, and then in each other functional from the last one's. That aims at the state which grows out of the ground state, though where the hole pulls an empty level down, electrons can drift into it. Charges are Bader's, from critic2, and count the hole's own. They're only a rough guide to a shift, since a hole makes its atom's basin swell, and the border between two atoms of one element moves easily. So a species' gain of Bader electrons overstates what the hole draws from the slab, most of all where its atom is bonded to the surface. A bond here is a distance within about 0.4 Å of the sum of two covalent radii.", "scale": "The calculation gives only differences, so each functional is made to match one measured line of each element, which no shift depends on: Hf 4f7/2 at 14.2 eV from the Fermi level in hafnium (as given by the X-Ray Data Booklet), with HSE06 made to match r²SCAN on HfCl4 gas instead; Br 3d5/2 at 77.36 eV in HBr gas (as given by Beach, 1985); S 2p3/2 at 170.2 eV in H2S gas (as given by Jolly, 1980); O 1s at 539.9 eV in H2O gas (as given by Ozaki et al., 2016); Si 2p3/2 at 107.1 eV in SiH4 gas (our estimate from the 107.3 eV that Ozaki et al., 2016 give for Si 2p, which we take for the doublet's centre). ", "known_errors": "Our lab check was on OH, water and small molecules on oxides, half of them on TiO₂. r²SCAN missed 14 measured shifts between two lines of one element in one sample by 0.30 eV on average, or 11% of their mean size (HSE06 by 0.31 eV and PBEsol by 0.29 eV), and by 1.1 at most, and had the right sign in 14 of the 14 of 0.2 eV or more. It missed 4 distances between lines of unlike elements by 0.34 eV on average, or 0.16% (HSE06 by 0.26 eV and PBEsol by 0.53 eV), and by 0.5 at most. That met our own marks. It had no case like this one, with such a species on this sort of substrate, so these values' errors may be larger. A transition metal's own line in a compound is less sure: r²SCAN missed 6 measured shifts of Ti, Cr, Fe and Co between gases by 0.45 eV on average, or 18% (HSE06 by 0.30 eV). The scale of Hf is set in a metallic crystal, and carries over to other materials less well. On such scales r²SCAN's binding energies of gases were off from measurements by -0.1 to +0.1 eV for Sn, -1.2 to -0.3 eV for Ti, -1.1 to -0.3 eV for Cr, +0.3 to +0.4 eV for Fe and +0.2 to +0.9 eV for Co (at most 0.3%), and no other element was tested. A distance between such a line and another element's has that error too, and shifts between like compounds should be surer. On the molecules by which we chose the PAW files, r²SCAN's shifts differed on average from those of all-electron PySCF, whose whole core relaxes, by 0.04 eV for Hf (2%; 3 molecules; 0.25 eV in the final-state part alone), 0.08 eV for Br (3%; 4 molecules; 0.01 eV in the final-state part alone), 0.29 eV for S (6%; 6 molecules; 0.05 eV in the final-state part alone), 0.03 eV for O (2%; 8 molecules; 0.05 eV in the final-state part alone) and 0.18 eV for Si (7%; 6 molecules; 0.11 eV in the final-state part alone). In tests on a few insulators and semiconductors, a line moved by 0.03 eV on average and 0.16 at most with the holes twice as far apart, at the same coverage (21 holes, in PBEsol); by 0.03 eV on average and 0.10 at most with a thicker slab (9 holes, in PBEsol); by 0.01 eV on average and 0.08 at most with a finer k-mesh (15 holes, in PBEsol); by 0.03 eV on average and 0.13 at most with a cutoff of 600 eV and exact projectors (9 holes, in r²SCAN). Between our thin slabs of one compound, the distance of the substrate's own lines from each other varies by up to about 0.4 eV (0.7 in SrTiO₃). No shift of a surface species from a free molecule was checked against measurements, and such a one also has the error of the face's vacuum level. The lines are for this coverage, and include the field of the species in the other cells. In three PBEsol tests outside metals, a quarter of the coverage moved a line by 0.14 to 0.37 eV, or 14 to 27% of the species' change to the vacuum level. A line also depends on its structure: bonds 0.02 Å shorter moved one molecule's Hf 4f by 0.22 eV.", "substrate": {"about": "Its own lines are of a hole on one atom near the clean slab's middle, which is only 4 Å under its outermost atoms, moved by their initial-state shifts to the mean of that element's atoms there.", "binding_energy_eV": {"Si 2p3/2": {"r²SCAN": 108.64, "HSE06": 108.69, "PBEsol": 108.4}, "O 1s": {"r²SCAN": 537.97, "HSE06": 537.95, "PBEsol": 537.94}}, "electronic_permittivity_in_the_slab's_middle_in_r²SCAN": 2.2, "change_of_the_vacuum_level_from_the_clean_face's_in_r²SCAN_eV": 0.46}, "lines": [{"line": "Hf 4f7/2", "atom": "Hf1", "which_is": "Hf in Br2HHfS, bonded to S and 2 Br, and to 2 O of the surface", "atoms_like_it_with_itself": 1, "bond_lengths_ang": {"S": [2.47], "Br": [2.48, 2.52], "surface O": [1.92, 2.35]}, "height_over_the_clean_face's_outermost_heavy_atom_ang": 1.3, "binding_energy_eV": {"r²SCAN": 22.87, "HSE06": 22.89, "PBEsol": 22.49}, "shifts": [{"from": "free HfBr4's Hf bonded to 4 Br", "eV": {"r²SCAN": -1.01, "HSE06": -0.99, "PBEsol": -1.01}, "initial-state_part_in_r²SCAN_eV": -0.56, "final-state_part_in_r²SCAN_eV": -0.45}], "in_r²SCAN": {"bader_charge_without_and_with_the_hole_e": [2.35, 2.32], "species'_gain_of_bader_electrons_with_the_hole": 0.28, "correction_for_the_hole's_images_already_included_eV": 2.22}}, {"line": "Br 3d5/2", "atom": "Br2", "which_is": "Br in Br2HHfS, bonded to Hf", "atoms_like_it_with_itself": 2, "bond_lengths_ang": {"Hf": [2.48]}, "height_over_the_clean_face's_outermost_heavy_atom_ang": 2.8, "binding_energy_eV": {"r²SCAN": 74.82, "HSE06": 74.85, "PBEsol": 74.87}, "shifts": [{"from": "free HfBr4's Br bonded to Hf", "eV": {"r²SCAN": -1.36, "HSE06": -1.35, "PBEsol": -1.31}, "initial-state_part_in_r²SCAN_eV": -0.8, "final-state_part_in_r²SCAN_eV": -0.56}], "in_r²SCAN": {"bader_charge_without_and_with_the_hole_e": [-0.55, 0.14], "species'_gain_of_bader_electrons_with_the_hole": 0.14, "range_of_the_like_atoms'_initial-state_shifts_from_this_one_eV": [0.0, 0.29], "correction_for_the_hole's_images_already_included_eV": 2.28}}, {"line": "S 2p3/2", "atom": "S3", "which_is": "S in Br2HHfS, bonded to H and Hf", "atoms_like_it_with_itself": 1, "bond_lengths_ang": {"H": [1.34], "Hf": [2.47]}, "hydrogen_bonds": ["accepted from O, 2.23 Å from the H"], "height_over_the_clean_face's_outermost_heavy_atom_ang": 1.7, "binding_energy_eV": {"r²SCAN": 167.92, "HSE06": 167.95, "PBEsol": 167.94}, "shifts": [{"from": "free H2S's S bonded to 2 H", "eV": {"r²SCAN": -2.29, "HSE06": -2.25, "PBEsol": -2.26}, "initial-state_part_in_r²SCAN_eV": -0.34, "final-state_part_in_r²SCAN_eV": -1.95}], "in_r²SCAN": {"bader_charge_without_and_with_the_hole_e": [-0.52, -0.29], "species'_gain_of_bader_electrons_with_the_hole": 0.16, "correction_for_the_hole's_images_already_included_eV": 2.21}}, {"line": "O 1s", "atom": "O4", "which_is": "surface O bonded to H and Si, and to Hf of the species", "atoms_like_it_with_itself": 1, "bond_lengths_ang": {"H": [0.97], "Si": [1.68], "species Hf": [2.35]}, "hydrogen_bonds": ["donated to O, 2.29 Å from the H"], "height_over_the_clean_face's_outermost_heavy_atom_ang": 0.0, "binding_energy_eV": {"r²SCAN": 539.43, "HSE06": 539.44, "PBEsol": 539.31}, "shifts": [{"from": "the substrate's own line", "eV": {"r²SCAN": 1.46, "HSE06": 1.49, "PBEsol": 1.37}, "initial-state_part_in_r²SCAN_eV": 1.41, "final-state_part_in_r²SCAN_eV": 0.05}], "in_r²SCAN": {"bader_charge_without_and_with_the_hole_e": [-1.49, -0.94], "correction_for_the_hole's_images_already_included_eV": 2.09}}, {"line": "O 1s", "atom": "O5", "which_is": "surface O bonded to Si, and to Hf of the species", "atoms_like_it_with_itself": 1, "bond_lengths_ang": {"Si": [1.62], "species Hf": [1.92]}, "height_over_the_clean_face's_outermost_heavy_atom_ang": -0.3, "binding_energy_eV": {"r²SCAN": 537.14, "HSE06": 537.12, "PBEsol": 537.16}, "shifts": [{"from": "the substrate's own line", "eV": {"r²SCAN": -0.84, "HSE06": -0.83, "PBEsol": -0.79}, "initial-state_part_in_r²SCAN_eV": -0.1, "final-state_part_in_r²SCAN_eV": -0.74}], "in_r²SCAN": {"bader_charge_without_and_with_the_hole_e": [-1.43, -0.82], "correction_for_the_hole's_images_already_included_eV": 2.1}}], "agreement_of_the_functionals": {"shifts_whose_sign_they_agree_on": 5, "shifts_whose_sign_they_disagree_on": 0, "their_mean_span": "0.05 eV, or 4% of the shifts' mean size"}, "clean_face's_top_atoms'_binding_energies_in_r²SCAN_eV": ["O bonded to H and Si, 0.3 Å deep: 538.52", "O bonded to 2 Si, 1.3 Å deep: 538.13", "O bonded to 2 Si, 1.9 Å deep: 538.04", "O bonded to 2 Si, 2.9 Å deep: 537.98"], "structure": {"about": "In Å, with z along the outward normal. The atoms with lines are numbered, and the rest of the species and the slab's nearest atoms follow.", "cell_ang": [[12.857, 0.0, 0.0], [-2.052, 12.692, 0.0], [0.0, 0.0, 21.0]], "atoms": ["Hf1 0.00 0.00 0.00", "Br2 -1.86 0.38 1.59", "S3 0.77 2.30 0.48", "O4 1.96 -0.09 -1.28", "O5 -1.03 -0.35 -1.58", "Br 1.01 -2.04 1.09", "H 1.74 2.46 -0.44", "H 2.36 -0.98 -1.19", "Si -1.44 -0.94 -3.03", "Si 2.33 0.69 -2.72", "H -1.05 3.03 -0.59", "O 1.01 1.55 -3.03", "O -0.64 -2.33 -3.22", "O -0.96 0.15 -4.15", "H 1.93 -3.49 -0.89", "O 2.57 -0.46 -3.81", "O -3.00 -1.28 -3.23", "O 3.60 1.67 -2.57", "O 2.33 -3.20 -1.71", "O -1.79 3.30 -1.18", "Si -0.19 1.57 -4.13"]}, "run_times": ["the ground state of a slab in VASP, in PBEsol and then r²SCAN and then HSE06, with its answer to a field (116 atoms): 1,415 s on 16 vCPUs (AMD EPYC).", "a core hole of a slab in VASP, in PBEsol and then r²SCAN and then HSE06, 5 runs (116 atoms): 741 to 1,232 s each on 16 vCPUs (AMD EPYC, Intel Xeon)."]}